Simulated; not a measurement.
{"formula": "Ba2PtCuAl4", "space_group": "Amm2", "property": "optical response and colour of a metal", "method": {"name": "r²SCAN", "program": "dft", "known_error": "In our tests on 21 metals, its reflectance near 633 nm missed the measured one by 4 percentage points in the median, but by 19 to 28 in copper, TiN and AuAl₂, and in an earlier test by 38 in VN."}, "notes": ["The spectrum is that of independent particles, without local fields or spin–orbit coupling. The free electrons' damping isn't calculated, but taken as 0.1 eV. The transitions between bands are smeared by 0.1 eV, and their lifetimes, which would smooth peaks and dips, are left out.", "A reflectance is a flat surface's at normal incidence, and the colour is that of its mirror reflection in daylight. They and ε are means over polarisations. The film is free-standing and has that mean ε, and the sunlight is AM1.5G. The sphere is far smaller than the wavelength, and a value for a range is a mean over photon energy.", "The lowest plasmon is taken as the first energy at which ε₁ rises through zero with an ε₂ under 2, or under 5 if that zero is sharp. The strongest peak of energy loss can lie far higher. Over 8 eV ε₁ often grazes zero, so the plasmon can be many eV wide, and another zero could have counted. Its energy hasn't been tested against measurement."], "values": {"unscreened_plasma_energy_of_free_electrons_eV": 3.76, "least_unscreened_plasma_energy_over_polarisations_eV": 2.65, "polarisation_of_plasmon_and_onset": "along b", "lowest_plasmon_eV": 11.14, "interband_onset_eV": null, "reflectance_percent": {"450 nm": 43, "550 nm": 44, "633 nm": 49, "650 nm": 51}, "permittivity_at_633_nm": {"ε1": -2.3, "ε2": 11}, "interband_ε2": {"0.5 eV": 49, "0.75 eV": 48, "1 eV": 24, "1.25 eV": 19, "1.5 eV": 14, "2 eV": 11, "3 eV": 8.9, "5 eV": 5.5}, "plasmonic_quality_−ε1/ε2_at_633_nm": 0.21, "colour_CIELAB": {"L*": 73, "a*": 4, "b*": 2, "C*": 4}, "sunlight_absorbed_by_an_opaque_piece_percent": 45, "daylight_through_a_10_nm_film_percent": 39, "width_of_hyperbolic_range_eV": 0.0, "absorption_of_a_small_sphere_in_water_um2_per_um3": {"400 to 700 nm": 23, "700 to 1350 nm": 7.5}, "mean_interband_ε2_from_800_to_2500_nm": 30}, "structure": {"cell": {"a": 7.318, "b": 4.233, "c": 12.447}, "sites": [["Ba", "2a", 0, 0, 0], ["Ba", "2b", 0.5, 0, 0.082], ["Pt", "2a", 0, 0, 0.2661], ["Cu", "2b", 0.5, 0, 0.8134], ["Al", "4c", 0.1881, 0, 0.7321], ["Al", "4c", 0.3161, 0, 0.3528]], "relaxed_in": "r²SCAN", "starting_structure": "a calculated one from the Open Quantum Materials Database"}, "ground_state": {"method": "r²SCAN", "program": "dft", "energy_above_hull_meV_per_atom": 7, "magnetic_order": "none"}, "notes_on_the_results": {"notes": ["The free electrons' plasma energy is 3.76 eV (4.1 along a, 4.3 along b and 2.7 along c). The plasmon is given for light polarised along b, where the crystal conducts best. That polarisation's ε₁ first rises through zero at 3.20 eV, but with an ε₂ of 7.8 that is too damped to count as a plasmon. The lowest zero that is sharp, or has little loss, is the plasmon at 11.14 eV.", "For light polarised along b, the ε₂ of the transitions between bands is already over 1 at 0.3 eV, the lowest energy that is looked at, so no onset is given. A clear window, in which it stays under 1 just above the plasmon, is looked for only where the plasmon lies under 5 eV.", "At 633 nm, by axis, ε is −1.1 + 11i along a, −5.7 + 11i along b and −0.07 + 12i along c. Depending on the polarisation, it reflects 46% along a, 57% along b and 45% along c, a contrast of 12 points.", "The absorption of a small sphere of it in water has no strong, clear peak between 0.5 and 5 eV, but rises to 92 μm² per μm³ by 5 eV. The sphere's plasmon needs ε₁ near −3.5 and a small ε₂.", "From 2.04 eV to 5.25 eV, ε₁ is negative for one polarisation and positive for another, and that is the widest of several such stretches. But to count as hyperbolic it has to be larger in size than ε₂ in both, and no such range is 0.05 eV wide. Within that stretch it comes nearest at 4.24 eV, where ε is −4.1 + 6.8i along a, −2.4 + 7.0i along b and 1.8 + 6.7i along c."]}, "run_times": {"this_property": ["r²SCAN single point with independent-particle optics (8 atoms, 300 k-points, 105 bands, k·p interpolation between the k-points): 1.8 min on 4 vCPUs (AMD EPYC)."]}}